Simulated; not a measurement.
{"title": "On fluorinated monoclinic ZrO₂(-111), with 18.0 F per nm², BCl₃ hands one Cl to one Zr atom, and leaves with one of the surface's halogen atoms", "sort": "barrier of a ligand exchange", "process": "A model of a step in thermal atomic layer etching. Materials and reagents are varied systematically, so this pair needn't be a known or workable etch.", "equation": "F* + BCl₃ → Cl* + BFCl₂", "notation": "A star marks what is bound to the surface. Each gas is the one written molecule, though some would condense or form dimers, as those of Al and Ga do strongly.", "surface": "fluorinated monoclinic ZrO₂(-111), with 18.0 F per nm². The reacting atom is one of the top Zr atoms, chosen for its bonds to F. It starts with 5 F and 3 O as neighbours, of which 1 F is terminal. Only paths that hand the ligand to that atom were searched.", "series": [{"series": "On fluorides and fluorinated surfaces, BCl₃ hands one Cl to a metal atom, and leaves with one of the surface's halogen atoms", "what_changes": "the surface", "here": "fluorinated monoclinic ZrO₂(-111), with 18.0 F per nm²"}, {"series": "On fluorinated monoclinic ZrO₂(-111), with 18.0 F per nm², a reagent hands one Cl to one Zr atom, and leaves with one of the surface's halogen atoms", "what_changes": "the reagent", "here": "BCl₃"}, {"series": "On fluorinated monoclinic ZrO₂(-111), with 18.0 F per nm², MCl₃ hands one Cl to one Zr atom, and leaves with one of the surface's halogen atoms", "what_changes": "the central atom M", "here": "B"}, {"series": "On fluorinated monoclinic ZrO₂(-111), with 18.0 F per nm², a compound of B hands one Cl to one Zr atom, and leaves with one of the surface's halogen atoms", "what_changes": "the ligands that stay", "here": "BCl₃"}, {"series": "On fluorinated monoclinic ZrO₂(-111), with 18.0 F per nm², BCl₃ hands one Cl after another to one Zr atom", "what_changes": "the number that the atom has already", "here": 0}, {"series": "On fluorinated monoclinic ZrO₂(-111), with 18.0 F per nm², BL₃ hands one L to one Zr atom, and leaves with one of the surface's halogen atoms", "what_changes": "the ligand L", "here": "Cl"}], "method": {"slab": "The slab was cut from the bulk crystal, with 3 trilayers, of which the lowest is held. Some of the top layer's O were each exchanged for two F, at places that were sought with the learned potential PET-MAD and ranked in r²SCAN+rVV10. That layer is an oxyfluoride, with about a quarter of the F below the surface. Its back has the same ending, which is held too. For this record DFT relaxed all but the 48 held atoms of the slab's 132 (Zr₃₆O₄₈F₄₈), in a periodic cell of 11.97 by 12.18 Å at 114° (1.33 nm²) that is 27.5 Å high.", "dft": "Plane-wave PAW DFT, with a cutoff of 570 eV (around which the plane waves fade out), the Γ point alone, Gaussian smearing of 0.02 eV and a dipole correction. Each gas is one molecule in a box, at the same cutoff. Structures were converged on r²SCAN+rVV10's own forces, to 0.03 eV/Å unless a doubt says otherwise, by our optimiser, in which a learned potential only chooses the next point. Each energy is then a single point with a search for lower electronic states, magnetic ones included. The values in HSE06-D3(BJ), rev-vdW-DF2, RPBE and ωB97M-V are such single points on r²SCAN+rVV10's structures, and not those methods' own minima or saddles. RPBE has no dispersion term, so can put a state that dispersion binds, as it does a large adsorbed molecule, far too high.", "search": "Paths were searched with the potential PET-MAD (PET-MAD-S 1.6, learned from r²SCAN without spin), with D3(BJ) added. From 45 choices of reacting atoms it relaxed 207 poses with the bonds half made, tried to climb from 33 of them to saddles, and drove the bonds from 20 other starts, and found 48 paths, repeats included. The choices were of these sorts: B goes to a terminal F of the same Zr atom; B goes to a terminal F that isn't bonded to that Zr atom; B goes to a bridging F of the same Zr atom; B goes to a bridging F that isn't bonded to that Zr atom. 3 of the lowest paths were then tried in DFT. The record gives one that runs downhill from the gas if there is one, and otherwise the lowest, preferring those without side reactions. Each saddle has a negative curvature in DFT, and was followed down on both sides. A lower path, or another reaction altogether, may exist. Any barrier between the gas and the path's start wasn't searched for in DFT. Where a path's products lie above its saddle, it was ranked mostly by their energy in the potential. The potential also searched for deeper bound states, from about 30 starts in which the ligand had already passed. In r²SCAN+rVV10, none had a rise to the products over 0.1 eV above the path's largest.", "zero_point_terms": "They are harmonic, from the vibrations of 7 atoms at and around the reacting bonds, with all the others held.", "warnings": "The optimiser's points go through the program's interface for dynamics, which can warn of a trajectory's energy whenever the search jumps to an unrelated structure. A real change of electronic state at a given structure shows against its single point, and is then listed as a doubt."}, "known_errors": ["This sort missed our check against the temperatures at which chlorosilanes begin to exchange Cl for F on fluoride powders, which tests only an order. Over 14 cases, the path's highest point over the free reagent in r²SCAN+rVV10 put 16 of 22 like pairs (73%) in the measured order, where the mark was 75% and chance gives 50%. No other reagent or sort of surface was tested. Si(CH₃)₄, which doesn't react, lay above SiCl₄ on 5 of the 5 fluorides that have both values, where the mark was 5 of 6. No single step's measured barrier was found.", "A search with twice the effort and another seed led DFT to a highest saddle or a product over 0.1 eV lower in 8 of 28 repeated cases (by up to 1.19 eV), and to another sort of outcome in 3. On bare oxides alone, it found a lower one in 4 of 7. A finer k-mesh changed 14 cases' energies by 0.003 eV on average (0.4% of their mean size), and by at most 0.01.", "Molecules and crystals passed our check of the changes between like cases, against measured or tabulated enthalpies, which include the vibrations that these energies lack. r²SCAN+rVV10's mean errors, with their shares of the enthalpies' mean size, were 0.17 eV (5%) for 19 sublimations of halides, 0.10 eV (9%) for 13 gaseous dimers and adducts, 0.31 eV (33%) for 9 gas reactions that each exchange two to four F for Cl (half of it from InF₃ alone) and 0.33 eV (35%) for 4 reactions that form gaseous acetylacetonates. In the first two groups its values mostly lie above the enthalpies. On r²SCAN+rVV10's structures the four shares were 4, 8, 50 and 52% in HSE06-D3(BJ); 11, 10, 39 and 46% in rev-vdW-DF2; 43, 42, 41 and 53% in RPBE; 4, 5, 35 and 24% in ωB97M-V.", "Energies are electronic ones, extrapolated to no smearing, with no zero-point, thermal or entropy terms and no spin–orbit coupling. They hold for this slab and coverage, and the slab's size wasn't varied for this case."], "doubts": ["Some of these results are doubtful; see the notes after them."], "reacting_bonds": {"site_and_mechanism": "B goes to a terminal F that isn't bonded to that Zr atom", "bonds_to_form": ["Cl136–Zr112", "B133–F129"], "bonds_to_break": ["B133–Cl136"]}, "outcome": "Two saddles were found on the path.", "values": [{"quantity": "barrier", "definition": "The energy of saddle 1 less that of the adsorbed complex. It's the path's largest rise from a minimum to a later saddle. The path itself starts 0.36 eV above the latter, and no barrier between those two was calculated. Each method takes its own largest such value, among the sound states that it calculated, so in RPBE it's from the adsorbed complex to saddle 2.", "eV": {"r²SCAN+rVV10": 0.45, "HSE06-D3(BJ)": 0.52, "rev-vdW-DF2": 0.54, "RPBE": 1.17, "ωB97M-V": 0.4}, "agreement": "The slab's 4 methods with dispersion span 0.14 eV, or 31% of r²SCAN+rVV10's value.", "zero_point_term_to_add_eV": {"r²SCAN+rVV10": -0.01}}, {"quantity": "saddle's energy from the gas", "definition": "The energy of saddle 1 less that of the reactants apart. It's negative where the saddle lies below the gas's level. Each method takes its own largest such value, among the sound states that it calculated, so in RPBE it's from the reactants apart to saddle 2.", "eV": {"r²SCAN+rVV10": 0.0, "HSE06-D3(BJ)": 0.0, "rev-vdW-DF2": 0.21, "RPBE": 1.51, "ωB97M-V": -0.09}, "agreement": "The slab's 4 methods with dispersion disagree on the sign, and span 0.30 eV.", "zero_point_term_to_add_eV": {"r²SCAN+rVV10": 0.0}}, {"quantity": "reverse barrier", "definition": "The energy of saddle 1 less that of intermediate 1. It's the largest such rise on the way back from the path's end. Each method takes its own largest such value, among the sound states that it calculated, so in RPBE it's from the path's end to saddle 2.", "eV": {"r²SCAN+rVV10": 0.17, "HSE06-D3(BJ)": 0.18, "rev-vdW-DF2": 0.1, "RPBE": 0.04, "ωB97M-V": 0.17}, "agreement": "The slab's 4 methods with dispersion span 0.08 eV, or 47% of r²SCAN+rVV10's value.", "zero_point_term_to_add_eV": {"r²SCAN+rVV10": -0.02}}, {"quantity": "largest rise", "definition": "Each method's own largest rise from one state to a later one, between the reactants and the products, among the states that it calculated. In r²SCAN+rVV10 it's from the adsorbed complex to saddle 1.", "eV": {"r²SCAN+rVV10": 0.45, "HSE06-D3(BJ)": 0.52, "rev-vdW-DF2": 0.54, "RPBE": 1.51, "ωB97M-V": 0.4}, "agreement": "The slab's 4 methods with dispersion span 0.14 eV, or 31% of r²SCAN+rVV10's value.", "zero_point_term_to_add_eV": {"r²SCAN+rVV10": -0.01}}, {"quantity": "adsorption energy", "definition": "The energy of the adsorbed complex less that of the reactants apart. It's negative where the gas binds, before it reacts. Only places near the reacting sites were searched.", "eV": {"r²SCAN+rVV10": -0.44, "HSE06-D3(BJ)": -0.52, "rev-vdW-DF2": -0.33, "RPBE": 0.35, "ωB97M-V": -0.48}, "agreement": "The slab's 4 methods with dispersion agree on the sign, and span 0.19 eV, or 43% of r²SCAN+rVV10's value. RPBE, without dispersion, has the opposite sign to r²SCAN+rVV10.", "zero_point_term_to_add_eV": {"r²SCAN+rVV10": 0.01}}, {"quantity": "reaction energy", "definition": "The energy of the products apart less that of the reactants apart. It's negative where the step releases energy. The surface after was relaxed from this path's end, and may not be in its lowest form.", "eV": {"r²SCAN+rVV10": -0.2, "HSE06-D3(BJ)": -0.26, "rev-vdW-DF2": -0.15, "RPBE": 0.01, "ωB97M-V": -0.22}, "agreement": "The slab's 4 methods with dispersion agree on the sign, and span 0.11 eV, or 55% of r²SCAN+rVV10's value.", "zero_point_term_to_add_eV": {"r²SCAN+rVV10": 0.02}}, {"quantity": "reaction energy before anything leaves", "definition": "The energy of the path's end less that of the reactants apart.", "eV": {"r²SCAN+rVV10": -0.05, "HSE06-D3(BJ)": -0.07, "rev-vdW-DF2": 0.21, "RPBE": 1.47, "ωB97M-V": -0.14}, "agreement": "The slab's 4 methods with dispersion disagree on the sign, and span 0.35 eV. RPBE, without dispersion, has the opposite sign to r²SCAN+rVV10.", "zero_point_term_to_add_eV": {"r²SCAN+rVV10": 0.03}}, {"quantity": "desorption energy of what leaves", "definition": "The energy of the products apart less that of the path's end. It includes the surface's relaxation afterwards, and no barrier to it was searched for.", "eV": {"r²SCAN+rVV10": -0.15, "HSE06-D3(BJ)": -0.2, "rev-vdW-DF2": -0.37, "RPBE": -1.46, "ωB97M-V": -0.08}, "agreement": "The slab's 4 methods with dispersion agree on the sign, and span 0.29 eV, or 193% of r²SCAN+rVV10's value. RPBE, without dispersion, has the same sign as r²SCAN+rVV10.", "zero_point_term_to_add_eV": {"r²SCAN+rVV10": -0.01}}], "rate_constants": {"about": "log₁₀ of rates in s⁻¹ over one saddle at one site, by harmonic transition-state theory. Each takes its method's energies, and r²SCAN+rVV10's quantum vibrations of the atoms that the zero-point terms cover, with those under 50 cm⁻¹ raised to that. The spread is that of the methods with dispersion. It isn't the whole error, since tunnelling, other paths, anharmonic motion and the other atoms' entropy are left out. None is given where a barrier is too low for the theory, or from a molecule that the method binds by under 3kT. They haven't been checked against measurements, and aren't rates of growth or etching.", "tables": [{"of": "From the gas over saddle 1. It's for a free site and an ideal gas at 1 Torr, and holds while adsorbed molecules mostly desorb again. None is given where they would mostly fill the site. In RPBE another of the path's rises is larger, so there the step can be slower than this.", "rates": [{"celsius": 150, "log10_per_second": {"r²SCAN+rVV10": 0.3, "HSE06-D3(BJ)": 0.3, "rev-vdW-DF2": -2.2, "RPBE": -16.7, "ωB97M-V": 1.4}, "spread_in_decades": 3.6}, {"celsius": 250, "log10_per_second": {"r²SCAN+rVV10": 0.5, "HSE06-D3(BJ)": 0.5, "rev-vdW-DF2": -1.5, "RPBE": -13.3, "ωB97M-V": 1.3}, "spread_in_decades": 2.8}, {"celsius": 350, "log10_per_second": {"r²SCAN+rVV10": 0.6, "HSE06-D3(BJ)": 0.6, "rev-vdW-DF2": -1.1, "RPBE": -10.9, "ωB97M-V": 1.3}, "spread_in_decades": 2.4}]}, {"of": "From the adsorbed complex over saddle 1. The molecule can desorb instead, so this doesn't rank gases by how readily they react.", "rates": [{"celsius": 150, "log10_per_second": {"r²SCAN+rVV10": 6.5, "HSE06-D3(BJ)": 5.6, "rev-vdW-DF2": 5.3, "RPBE": null, "ωB97M-V": 7.1}, "spread_in_decades": 1.8}, {"celsius": 250, "log10_per_second": {"r²SCAN+rVV10": 7.4, "HSE06-D3(BJ)": 6.7, "rev-vdW-DF2": 6.5, "RPBE": null, "ωB97M-V": 7.9}, "spread_in_decades": 1.4}, {"celsius": 350, "log10_per_second": {"r²SCAN+rVV10": 8.1, "HSE06-D3(BJ)": 7.5, "rev-vdW-DF2": 7.3, "RPBE": null, "ωB97M-V": 8.5}, "spread_in_decades": 1.2}]}]}, "states": {"about": "All of these are r²SCAN+rVV10's, unless a key names another method. An atom's number is its place in the cell, and a bonded neighbour is any atom within about 1.3 times the sum of the covalent radii, which at a saddle can be a mere contact. Energies count from the surface before the step, with any arriving gas far away. An imaginary wavenumber is from DFT's curvature along a direction that the optimiser's model gave, so its size is a lower limit. Stiff vibrations are the harmonic ones above 1300 cm⁻¹, of the atoms around the reacting bonds alone. A slab's gap and edges are those of the whole thin slab at its k-points, surface states and underside included, so they aren't the material's own. Where a molecule has no bound empty level, its LUMO is a state of its box. The dipole is the whole cell's, and is positive where its positive end is on top.", "in_order": [{"state": "the surface before the step", "is": "a minimum", "bonded_neighbours_Å": {"Zr112": "F131 1.89, F102 2.20, F118 2.23, F121 2.33, F117 2.41, O109 2.03, O88 2.17, O86 2.19", "F129": "Zr108 1.89"}, "bader_charges_e": {"Zr112": 2.78, "F129": -0.66}, "gap_eV": {"r²SCAN+rVV10": 4.72, "HSE06-D3(BJ)": 5.87}, "band_edges_from_the_vacuum_eV": {"r²SCAN+rVV10": {"highest_filled": -9.63, "lowest_empty": -4.91}, "HSE06-D3(BJ)": {"highest_filled": -10.51, "lowest_empty": -4.64}}, "dipole_e_Å": 0.02}, {"state": "the arriving gas", "is": "a molecule of BCl₃", "lengths_Å": {"B133–Cl136": 1.74}, "bonded_neighbours_Å": {"B133": "Cl134 1.74, Cl135 1.74, Cl136 1.74", "Cl136": "B133 1.74"}, "bader_charges_e": {"B133": 2.12, "Cl136": -0.71}, "homo_lumo_gap_eV": {"r²SCAN+rVV10": 5.6, "HSE06-D3(BJ)": 6.52}}, {"state": "the adsorbed complex", "is": "a minimum off the path, the lowest that was found with the gas whole, which may lie at another site", "energy_eV": -0.44, "lengths_Å": {"B133–Cl136": 1.76, "Cl136–Zr103": 3.58, "B133–F128": 2.68}, "bonded_neighbours_Å": {"Zr103": "O109 1.97, O82 1.99, O91 2.26, F124 2.03, F115 2.07, F94 2.16, F100 2.36", "F128": "Zr107 1.91", "B133": "Cl135 1.73, Cl134 1.73, Cl136 1.76", "Cl136": "B133 1.76"}, "bader_charges_e": {"Zr103": 2.74, "F128": -0.69, "B133": 2.13, "Cl136": -0.7, "sum over the atoms from the gas": 0.04}, "gap_eV": {"r²SCAN+rVV10": 3.41, "HSE06-D3(BJ)": 4.36}, "dipole_e_Å": 0.12}, {"state": "the path's start", "is": "a minimum", "energy_eV": -0.08, "lengths_Å": {"Cl136–Zr112": 2.9, "B133–F129": 2.61, "B133–Cl136": 1.8}, "other_bonds_since_the_reactants": "Zr103–F128 and Zr103–F131 formed, and Zr108–F126 parted"}, {"state": "saddle 1", "is": "a saddle", "energy_eV": 0.0, "lengths_Å": {"Cl136–Zr112": 2.81, "B133–F129": 1.97, "B133–Cl136": 1.85}, "angles_deg": {"B133–Cl136–Zr112": 118, "Cl136–B133–F129": 99}, "imaginary_wavenumber_per_cm": 187, "bonded_neighbours_Å": {"Zr112": "O86 2.06, O109 2.11, O88 2.14, F131 2.11, F121 2.19, F118 2.24, F102 2.25, F117 2.67, Cl136 2.81", "F129": "Zr108 1.98", "B133": "Cl134 1.74, Cl135 1.75, Cl136 1.85", "Cl136": "B133 1.85, Zr112 2.81"}, "bader_charges_e": {"Zr112": 2.76, "F129": -0.72, "B133": 2.13, "Cl136": -0.67}, "gap_eV": {"r²SCAN+rVV10": 3.6, "HSE06-D3(BJ)": 4.58}, "dipole_e_Å": 0.21, "other_bonds_since_the_reactants": "Zr103–F128 and Zr103–F131 formed, and Zr108–F126 parted"}, {"state": "intermediate 1", "is": "a minimum", "energy_eV": -0.16, "lengths_Å": {"Cl136–Zr112": 2.68, "B133–F129": 1.5, "B133–Cl136": 2.0}, "bonded_neighbours_Å": {"Zr112": "O86 2.09, O109 2.13, O88 2.16, F131 2.11, F121 2.19, F118 2.25, F102 2.28, F117 2.68, Cl136 2.68", "F129": "B133 1.50, Zr108 2.14", "B133": "F129 1.50, Cl134 1.77, Cl135 1.79, Cl136 2.00", "Cl136": "B133 2.00, Zr112 2.68"}, "bader_charges_e": {"Zr112": 2.75, "F129": -0.83, "B133": 2.17, "Cl136": -0.62}, "gap_eV": {"r²SCAN+rVV10": 2.85, "HSE06-D3(BJ)": 3.83}, "dipole_e_Å": -0.12, "other_bonds_since_the_reactants": "Zr103–F128 and Zr103–F131 formed, and F100–Zr103 and Zr108–F126 parted"}, {"state": "saddle 2", "is": "a saddle", "energy_eV": -0.05, "lengths_Å": {"Cl136–Zr112": 2.49, "B133–F129": 1.39, "B133–Cl136": 2.62}, "angles_deg": {"B133–Cl136–Zr112": 113, "Cl136–B133–F129": 91}, "imaginary_wavenumber_per_cm": 80, "bonded_neighbours_Å": {"Zr112": "F131 2.12, F121 2.21, F118 2.30, F102 2.31, F117 2.69, O86 2.13, O109 2.15, O88 2.19, Cl136 2.49", "F129": "B133 1.39, Zr108 2.25", "B133": "F129 1.39, Cl134 1.72, Cl135 1.74", "Cl136": "Zr112 2.49"}, "bader_charges_e": {"Zr112": 2.73, "F129": -0.86, "B133": 2.23, "Cl136": -0.59}, "gap_eV": {"r²SCAN+rVV10": 3.37, "HSE06-D3(BJ)": 4.35}, "dipole_e_Å": 0.15, "other_bonds_since_the_reactants": "Zr103–F128 and Zr103–F131 formed, and F100–Zr103 and Zr108–F126 parted"}, {"state": "the path's end", "is": "a minimum", "energy_eV": -0.05, "lengths_Å": {"Cl136–Zr112": 2.45, "B133–F129": 1.38, "B133–Cl136": 2.93}, "bonded_neighbours_Å": {"Zr112": "F131 2.12, F121 2.22, F102 2.32, F118 2.32, F117 2.68, O86 2.14, O109 2.16, O88 2.20, Cl136 2.45", "F129": "B133 1.38, Zr108 2.27", "B133": "F129 1.38, Cl134 1.71, Cl135 1.73", "Cl136": "Zr112 2.45"}, "bader_charges_e": {"Zr112": 2.73, "F129": -0.86, "B133": 2.26, "Cl136": -0.6}, "gap_eV": {"r²SCAN+rVV10": 3.3, "HSE06-D3(BJ)": 4.28}, "dipole_e_Å": 0.25, "other_bonds_since_the_reactants": "Zr103–F128 and Zr103–F131 formed, and F100–Zr103 and Zr108–F126 parted"}, {"state": "the surface after the step", "is": "a minimum", "lengths_Å": {"Cl136–Zr112": 2.36}, "bonded_neighbours_Å": {"Zr112": "O109 2.02, O88 2.17, O86 2.20, F102 2.20, F131 2.23, F121 2.38, F117 2.39, Cl136 2.36", "Cl136": "Zr112 2.36"}, "bader_charges_e": {"Zr112": 2.69, "Cl136": -0.55}, "gap_eV": {"r²SCAN+rVV10": 3.66, "HSE06-D3(BJ)": 4.61}, "band_edges_from_the_vacuum_eV": {"r²SCAN+rVV10": {"highest_filled": -8.61, "lowest_empty": -4.95}, "HSE06-D3(BJ)": {"highest_filled": -9.29, "lowest_empty": -4.67}}, "dipole_e_Å": -0.01, "other_bonds_since_the_reactants": "Zr99–F131 and Zr108–F118 formed, and Zr99–F118 and Zr112–F118 parted"}, {"state": "the leaving gas", "is": "a molecule of BCl₂F", "lengths_Å": {"B133–F129": 1.31}, "stiff_vibrations_per_cm": [1323], "bonded_neighbours_Å": {"F129": "B133 1.31", "B133": "F129 1.31, Cl134 1.74, Cl135 1.74"}, "bader_charges_e": {"F129": -0.84, "B133": 2.27}, "homo_lumo_gap_eV": {"r²SCAN+rVV10": 6.59, "HSE06-D3(BJ)": 7.53}}]}, "structures": {"about": "Positions in Å of the reacting groups and the atoms that hold them, with the vacuum along +z. The minima and saddles are r²SCAN+rVV10's. The slab is periodic in its plane, so two bonded atoms may be printed a cell apart.", "the path's start": "Zr108 2.03 5.64 14.67; Zr112 -1.43 3.21 14.97; F129 1.69 4.89 16.40; B133 0.41 4.10 18.54; Cl134 0.85 5.54 19.36; Cl135 1.31 2.63 18.65; Cl136 -1.19 4.10 17.72", "saddle 1": "Zr108 2.03 5.65 14.64; Zr112 -1.41 3.21 14.99; F129 1.59 4.91 16.42; B133 0.79 4.38 18.15; Cl134 1.05 5.84 19.05; Cl135 1.72 2.94 18.46; Cl136 -0.97 4.14 17.60", "saddle 2": "Zr108 2.02 5.70 14.53; Zr112 -1.41 3.25 15.08; F129 1.66 4.95 16.61; B133 1.43 4.64 17.95; Cl134 1.12 5.95 19.02; Cl135 2.08 3.11 18.45; Cl136 -1.07 4.03 17.42", "the path's end": "Zr108 2.03 5.71 14.51; Zr112 -1.42 3.25 15.10; F129 1.70 4.97 16.64; B133 1.67 4.69 17.98; Cl134 1.27 5.96 19.06; Cl135 2.34 3.17 18.43; Cl136 -1.12 4.00 17.42"}, "notes_on_the_results": {"doubts": ["What leaves is still bonded at the path's end (Zr108–F129), yet its leaving costs little or nothing. The surface's rearrangement afterwards probably hides that cost, so the desorption energy and the largest rise may be far too low.", "At the path's start F131 has already moved 2.6 Å, and bonded to a new metal atom. That move's saddle wasn't sought, and may be the higher one."]}, "run_times": ["search for a molecule's low forms with the learned potential OrbMol-v2, 2 runs (4 atoms): 10 to 11 s each on 8 vCPUs (AMD EPYC).", "search for the step's paths with the learned potential PET-MAD and D3(BJ) (136 atoms): 3,098 s on 16 vCPUs (AMD EPYC).", "r²SCAN+rVV10 relaxation, with the learned potential PET-MAD choosing the steps, 12 runs (132 to 136 atoms): 41 to 251 s each on 16 vCPUs (AMD EPYC, Intel Xeon).", "r²SCAN+rVV10 single point, with a search for lower electronic states, 17 runs (132 to 136 atoms): 84 to 181 s each on 16 vCPUs (AMD EPYC, Intel Xeon).", "r²SCAN+rVV10 relaxation of a molecule in the DFT code, with the learned potential PET-MAD choosing the steps, 3 runs (4 atoms): 17 to 23 s each on 8 vCPUs (AMD EPYC).", "r²SCAN+rVV10 single point of a molecule in the DFT code, with a search for lower electronic states, 5 runs (4 atoms): 17 to 38 s each on 8 vCPUs (AMD EPYC).", "r²SCAN+rVV10 search for saddles and their ends in the DFT code, with the learned potential PET-MAD choosing the steps (136 atoms): 774 s on 16 vCPUs (AMD EPYC).", "rev-vdW-DF2 single point of a molecule in the DFT code, with a search for lower electronic states, 4 runs (4 atoms): 12 to 36 s each on 8 vCPUs (AMD EPYC).", "RPBE single point of a molecule in the DFT code, with a search for lower electronic states, 4 runs (4 atoms): 7 to 18 s each on 8 vCPUs (AMD EPYC).", "HSE06-D3(BJ) single point of a molecule in the DFT code, with a search for lower electronic states, 4 runs (4 atoms): 13 to 36 s each on 8 vCPUs (AMD EPYC).", "ωB97M-V single point of a molecule in the DFT code, with a search for lower electronic states, 4 runs (4 atoms): 33 to 93 s each on 8 vCPUs (AMD EPYC).", "rev-vdW-DF2 single point, with a search for lower electronic states, 4 runs (132 to 136 atoms): 43 to 177 s each on 16 vCPUs (AMD EPYC, Intel Xeon).", "RPBE single point, with a search for lower electronic states, 4 runs (132 to 136 atoms): 34 to 138 s each on 16 vCPUs (AMD EPYC, Intel Xeon Platinum 8259CL).", "HSE06-D3(BJ) single point, with a search for lower electronic states, 3 runs (132 atoms): 19 to 21 s each on one H200.", "ωB97M-V single point, with a search for lower electronic states, 3 runs (132 atoms): 42 to 47 s each on one H200.", "rev-vdW-DF2 single points on 5 structures in the DFT code, with a search for lower electronic states (136 atoms): 385 s on 16 vCPUs (AMD EPYC).", "RPBE single points on 5 structures in the DFT code, with a search for lower electronic states (136 atoms): 166 s on 16 vCPUs (AMD EPYC).", "HSE06-D3(BJ) single points on 5 structures in the DFT code, with a search for lower electronic states (136 atoms): 96 s on one H200.", "ωB97M-V single points on 5 structures in the DFT code, with a search for lower electronic states (136 atoms): 240 s on one H100.", "r²SCAN+rVV10 force constants by finite differences in the DFT code, 7 runs (132 to 136 atoms): 156 to 874 s each on 16 vCPUs (AMD EPYC, Intel Xeon).", "r²SCAN+rVV10 force constants by finite differences in the DFT code, 2 runs (4 atoms): 57 to 60 s each on 8 vCPUs (AMD EPYC).", "HSE06-D3(BJ) single point, with a search for lower electronic states (136 atoms): 1,285 s on 16 vCPUs (Intel Xeon).", "ωB97M-V single point, with a search for lower electronic states (136 atoms): 3,396 s on 16 vCPUs (Intel Xeon).", "search for bound states with the learned potential PET-MAD and D3(BJ) (136 atoms): 384 s on 16 vCPUs (AMD EPYC).", "search for low forms with the learned potential PET-MAD and D3(BJ) (132 atoms): 1,340 s on 16 vCPUs (Intel Xeon).", "r²SCAN+rVV10 relaxation of a molecule in the DFT code, with the learned potential OrbMol-v2 choosing the steps, 2 runs (4 atoms): 14 to 22 s each on 16 vCPUs (AMD EPYC)."]}